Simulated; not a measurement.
{"series": "C on W's site in different crystals", "what_changes": "the host, in order of its band gap", "about": "These values are gathered from the members' own records, and the series may have further members that aren't given here. A pair of members is compared in the methods that have both. The methods disagree on it if two put it in opposite orders, each by more than any stated margin, and it's otherwise too close to tell if one is within that margin. Signs are counted likewise. A percentage is null where the mean size is within the margin. Agreement between methods doesn't show that they're right.", "quantities": [{"quantity": "the donor level, at which it stops being positive, in eV below the conduction-band bottom", "methods_and_checks": ["Each member is one guest atom in a supercell at one k-point, corrected for the cell's size, and usually by a larger cell in r²SCAN, which in narrow gaps has four. With VASP its structures were searched for in PBEsol and relaxed in r²SCAN, with rVV10 where that is named. The hybrids HSE06 and DD-RSH-CAM, in our DFT code, start mainly from those and from each other's, and r²SCAN's levels are set against HSE06's band edges, so the three aren't independent. Spin–orbit coupling is left out. Where an element has several sites, members may be on different ones. A value that isn't settled is left out, and the members' own records have further doubts. On 104 measured levels r²SCAN was 14% of the gap off on average, which passed our mark. It missed on 3d metals on a site and in Ge. On 105 measured levels HSE06 was 13% of the gap off on average, which passed our mark. It missed on 3d metals on a site, on interstitials and in Ge. On 98 measured levels DD-RSH-CAM was 16% of the gap off on average, which passed our mark. It missed on 3d metals on a site, on interstitials, in Ge, on single acceptors, on interstitial hydrogen and on 3d metals. The tests of the method as it's run here weren't blind: the calculation, and our rules for which values count, were refined after results on those cases had been seen, though nothing was fitted to them. In earlier blind tests against measurement, all three passed our mark on hydrogen and missed it on single donors, and r²SCAN passed it on 3d metals and missed it on single acceptors. A level in the gap is never negative, so the tally of signs says nothing here."], "members": [{"member": "WSe2 (P6_3/mmc)", "r²SCAN+rVV10": 1.37, "HSE06": 1.4, "DD-RSH-CAM": 1.39}, {"member": "WS2 (P6_3/mmc)", "note": "None was found in each method."}, {"member": "WO3 (P2_1/c)", "note": "It is (+2/−2) in each method.", "r²SCAN": 1.42, "HSE06": 1.35, "DD-RSH-CAM": 1.4}], "agreement": {"margin": 0.05, "all methods": {"on_each_member's_sign": {"agree": 2, "disagree": 0}, "on_each_pair's_order": {"agree": 0, "disagree": 0, "too_close_to_tell": 1}}, "DD-RSH-CAM against HSE06": {"on_each_member's_sign": {"agree": 2, "disagree": 0}, "on_each_pair's_order": {"agree": 0, "disagree": 0, "too_close_to_tell": 1}, "mean_difference": 0.02, "mean_absolute_difference_as_percent_of_the_mean_size": 2.2, "mean_absolute_difference_in_changes_between_members_as_percent_of_their_mean_size": null}}}, {"quantity": "the acceptor level, at which it turns negative, in eV above the valence-band top", "methods_and_checks": ["Each member is one guest atom in a supercell at one k-point, corrected for the cell's size, and usually by a larger cell in r²SCAN, which in narrow gaps has four. With VASP its structures were searched for in PBEsol and relaxed in r²SCAN, with rVV10 where that is named. The hybrids HSE06 and DD-RSH-CAM, in our DFT code, start mainly from those and from each other's, and r²SCAN's levels are set against HSE06's band edges, so the three aren't independent. Spin–orbit coupling is left out. Where an element has several sites, members may be on different ones. A value that isn't settled is left out, and the members' own records have further doubts. On 104 measured levels r²SCAN was 14% of the gap off on average, which passed our mark. It missed on 3d metals on a site and in Ge. On 105 measured levels HSE06 was 13% of the gap off on average, which passed our mark. It missed on 3d metals on a site, on interstitials and in Ge. On 98 measured levels DD-RSH-CAM was 16% of the gap off on average, which passed our mark. It missed on 3d metals on a site, on interstitials, in Ge, on single acceptors, on interstitial hydrogen and on 3d metals. The tests of the method as it's run here weren't blind: the calculation, and our rules for which values count, were refined after results on those cases had been seen, though nothing was fitted to them. In earlier blind tests against measurement, all three passed our mark on hydrogen and missed it on single donors, and r²SCAN passed it on 3d metals and missed it on single acceptors. A level in the gap is never negative, so the tally of signs says nothing here."], "members": [{"member": "WSe2 (P6_3/mmc)", "r²SCAN+rVV10": 0.66, "HSE06": 0.57, "DD-RSH-CAM": 0.6}, {"member": "WS2 (P6_3/mmc)", "r²SCAN+rVV10": 0.6, "HSE06": 0.45, "DD-RSH-CAM": 0.5}, {"member": "WO3 (P2_1/c)", "note": "It is (+2/−2) in each method.", "r²SCAN": 1.69, "HSE06": 1.81, "DD-RSH-CAM": 2.46}], "agreement": {"margin": 0.05, "all methods": {"on_each_member's_sign": {"agree": 3, "disagree": 0}, "on_each_pair's_order": {"agree": 3, "disagree": 0}}, "DD-RSH-CAM against HSE06": {"on_each_member's_sign": {"agree": 3, "disagree": 0}, "on_each_pair's_order": {"agree": 3, "disagree": 0}, "mean_difference": 0.243, "mean_absolute_difference_as_percent_of_the_mean_size": 25.8, "mean_absolute_difference_in_changes_between_members_as_percent_of_their_mean_size": 45.6}, "r²SCAN+rVV10 against HSE06": {"on_each_member's_sign": {"agree": 2, "disagree": 0}, "on_each_pair's_order": {"agree": 1, "disagree": 0}, "mean_difference": 0.12, "mean_absolute_difference_as_percent_of_the_mean_size": 23.5, "mean_absolute_difference_in_changes_between_members_as_percent_of_their_mean_size": 50.0}}}, {"quantity": "formation energy from the elements at 0 K, with the Fermi level in mid-gap, in eV", "methods_and_checks": ["The guest comes from its element at 0 K, and any atom that it replaces returns to its own, so no compound limits their chemical potentials. The Fermi level is in the middle of HSE06's gap, and each method has its own lowest charge there. The elements have r²SCAN's structures and magnetic orders in each method, but for weak moments and moves worth under 0.05 eV, and any change that r²SCAN found in a larger supercell is added in each. Unless it's noted otherwise, the r²SCAN and rev-vdW-DF2 values are VASP's, shifted by our DFT code's difference from it on single points in r²SCAN. The HSE06 value comes from the same code and supercells as its levels, with no dispersion forces. The rev-vdW-DF2 value comes from single points in VASP on r²SCAN's structures and spins, at each charge within 0.5 eV of the lowest in r²SCAN. HSE06's and rev-vdW-DF2's formation energies haven't been checked against measurements."], "members": [{"member": "WSe2 (P6_3/mmc)", "note": "HSE06's value rests on elemental W, and a hybrid is poorly suited to a metal with partly filled d bands.", "r²SCAN+rVV10": 7.04, "HSE06": 7.28, "rev-vdW-DF2": 6.73}, {"member": "WS2 (P6_3/mmc)", "note": "HSE06's value rests on elemental W, and a hybrid is poorly suited to a metal with partly filled d bands.", "r²SCAN+rVV10": 7.75, "HSE06": 7.89, "rev-vdW-DF2": 7.45}, {"member": "WO3 (P2_1/c)", "note": "HSE06's value rests on elemental W, and a hybrid is poorly suited to a metal with partly filled d bands.", "r²SCAN": 7.66, "HSE06": 6.98, "rev-vdW-DF2": 7.24}], "agreement": {"margin": 0.1, "all methods": {"on_each_member's_sign": {"agree": 3, "disagree": 0}, "on_each_pair's_order": {"agree": 2, "disagree": 1}}, "rev-vdW-DF2 against HSE06": {"on_each_member's_sign": {"agree": 3, "disagree": 0}, "on_each_pair's_order": {"agree": 2, "disagree": 1}, "mean_difference": -0.243, "mean_absolute_difference_as_percent_of_the_mean_size": 5.6, "mean_absolute_difference_in_changes_between_members_as_percent_of_their_mean_size": 89.0}, "r²SCAN+rVV10 against HSE06": {"on_each_member's_sign": {"agree": 2, "disagree": 0}, "on_each_pair's_order": {"agree": 1, "disagree": 0}, "mean_difference": -0.19, "mean_absolute_difference_as_percent_of_the_mean_size": 2.5, "mean_absolute_difference_in_changes_between_members_as_percent_of_their_mean_size": 16.4}}}]}